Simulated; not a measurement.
{"formula": "Ca2AsP", "space_group": "P-6m2", "property": "spin–orbit splittings at the band edges", "method": {"name": "r²SCAN with spin–orbit coupling", "program": "dft", "known_error": "In our tests on 11 semiconductors with no atom heavier than tellurium, r²SCAN's split-off energies were typically 5% under the measured ones (in Carrier and Wei, arXiv:cond-mat/0403409), while its gaps are usually too narrow, and its spin splittings have had only one test against measurement (Sakano et al., arXiv:1205.3005)."}, "notes": ["The bands, and so the gap, were made self-consistent with spin–orbit coupling, with no atom moved."], "caution": "The crystal's structure or ground state is in some doubt; see the notes after the results.", "values": {"r²SCAN_gap_without_the_coupling_eV": 0.41, "r²SCAN_gap_with_the_coupling_eV": 0.35, "valence_top_at": "Γ", "conduction_bottom_at": "Γ", "valence_spin_splitting_meV": 0, "valence_spin_splitting_coefficient_α_eV_Å": "under 0.05", "conduction_spin_splitting_meV": 0, "conduction_spin_splitting_coefficient_α_eV_Å": "under 0.05"}, "structure": {"cell": {"a": 4.532, "c": 11.193}, "sites": [["Ca", "1a", 0, 0, 0], ["Ca", "1d", "1/3", "2/3", 0.5], ["Ca", "2i", "2/3", "1/3", 0.2441], ["As", "2g", 0, 0, 0.3848], ["P", "2h", "1/3", "2/3", 0.1039]], "relaxed_in": "r²SCAN+rVV10", "starting_structure": "a calculated one from the Alexandria database"}, "ground_state": {"method": "r²SCAN+rVV10", "program": "dft", "energy_above_hull_meV_per_atom": 17, "magnetic_order": "none"}, "notes_on_the_results": {"notes": ["Without the coupling, neither edge is a threefold level that lies clear of the other bands, so no split-off energy is given.", "Spins at the valence edge: the band's two branches lie within 1 meV of each other. Near Γ they have no splitting that is linear in k, or one with a coefficient under 0.05 eV Å.", "Spins at the conduction edge: the band's two branches lie within 1 meV of each other. Near Γ they have no splitting that is linear in k, or one with a coefficient under 0.05 eV Å.", "The remaining notes are on the crystal's structure and ground state.", "In r²SCAN+rVV10, a gap as narrow as this crystal's is often half the real one, or less."]}, "run_times": {"this_property": ["r²SCAN single point, 2 runs (8 atoms): 7 s (50 k-points) and 11 s (256 k-points) on 4 vCPUs (AMD EPYC).", "r²SCAN single point with band energies, 2 runs (8 atoms, 147 k-points): 8 s (bands at 3 k-points) and 19 s (bands at 71 k-points) on 4 vCPUs (AMD EPYC).", "r²SCAN+SOC single point with band energies (8 atoms, 108 k-points, with a search for the band edges over many further k-points): 16 s on 16 vCPUs (AMD EPYC).", "Together these used 7.3 vCPU-minutes."]}}